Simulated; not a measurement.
{"formula": "C7H9FO3", "space_group": "P2_12_12_1", "property": "effective masses", "method": {"name": "r²SCAN+rVV10 without spin–orbit coupling or phonons, as the bare bands' conductivity masses, averaged over each edge's carriers at 300 K", "program": "The DFT code and BoltzTraP2 26.3.1"}, "notes": ["A carrier's mass is the harmonic mean over directions.", "The distance to the next band is the least at one k-point, among the states within 0.1 eV of the edge.", "A density-of-states mass gives the effective density of states at 300 K, and can lie under the conductivity mass where a band isn't parabolic.", "Values are capped at 50 mₑ. A heavier mass is only rough, and the interpolation's noise can make it far too light.", "Coordinates of k are in the reciprocal axes of the conventional cell.", "The remaining notes are on the crystal's structure and ground state.", "In a crystal of molecules, the gap in r²SCAN+rVV10 was typically 35 to 45% narrower than by G₀W₀ in our tests."], "caution": "Some of these results are doubtful; see the notes after them.", "structure": {"cell": {"a": 4.435, "b": 10.518, "c": 15.406}, "sites": [["C", "4a", 0.1003, 0.1186, 0.4105], ["C", "4a", 0.1008, 0.1338, 0.2504], ["C", "4a", 0.174, 0.2054, 0.3333], ["C", "4a", 0.1726, 0.0563, 0.824], ["C", "4a", 0.2087, 0.9849, 0.7447], ["C", "4a", 0.1837, 0.0791, 0.9841], ["C", "4a", 0.2534, 0.9915, 0.4027], ["H", "4a", -0.0055, 0.6705, 0.8331], ["H", "4a", 0.0106, 0.2321, 0.5075], ["H", "4a", 0.0343, 0.291, 0.3375], ["H", "4a", 0.017, 0.028, 0.0232], ["H", "4a", 0.1173, 0.9173, 0.5259], ["H", "4a", 0.1379, 0.6068, 0.2495], ["H", "4a", 0.0666, 0.149, 0.8187], ["H", "4a", 0.1446, 0.6014, 0.0901], ["H", "4a", 0.1017, 0.1748, 0.9707], ["O", "4a", 0.0172, 0.7637, 0.8349], ["O", "4a", 0.0925, 0.0164, 0.6752], ["O", "4a", 0.182, 0.1783, 0.4895], ["F", "4a", 0.1501, 0.2104, 0.1784]], "relaxed_in": "r²SCAN+rVV10", "starting_structure": "a measured one from the Crystallography Open Database"}, "values": {"electron_mass_mₑ": 12, "electron_masses_by_direction_mₑ": {"along a": 5.6, "along c": 17, "along b": 48}, "electron_density_of_states_mass_mₑ": 10, "effective_density_of_conduction_states_at_300_K_per_cm3": 7.9e+20, "conduction_bottom_at": "Γ", "distance_to_the_next_conduction_band_eV": 0.0, "hole_mass_mₑ": 28, "hole_masses_by_direction_mₑ": {"along a": 12, "along c": "over 50", "along b": "over 50"}, "hole_density_of_states_mass_mₑ": 20, "effective_density_of_valence_states_at_300_K_per_cm3": 2.2e+21, "valence_top_at": "zone-boundary point k = (0.5, 0.5, 0)", "distance_to_the_next_valence_band_eV": 0.0}, "ground_state": {"method": "r²SCAN+rVV10", "program": "dft", "energy_above_hull_meV_per_atom": 240, "magnetic_order": "none"}, "notes_on_the_results": {"notes": ["Holes, whose edge lies at the zone-boundary point k = (0.5, 0.5, 0): 11.6 mₑ along a, 70 along c and 150 along b, with a harmonic mean of 27.9. Their density-of-states mass, with all bands and valleys, is 19.8 mₑ. Two bands meet at the edge, to within 5 meV.", "HSE06 puts the valence top at zone-boundary point k = (0.5, 0, 0), so the holes' masses may differ from these.", "The remaining notes are on the crystal's structure and ground state.", "Its volume ends 8% smaller than in the measured structure from which it began. The calculation leaves out thermal and zero-point expansion."], "on_the_method": {"known_error": "We have no test on crystals of molecules or on bands as narrow as its electrons' and holes', whose masses depend strongly on the functional, and whose real carriers often hop as small polarons."}}, "run_times": {"this_property": ["r²SCAN+rVV10 single point with band energies, 5 runs (80 atoms, 16 k-points): from 12 s (bands at 12 k-points) to 9.3 min (bands at 320 k-points) on 16 vCPUs, summing to 18 min.", "BoltzTraP2, band interpolation and Boltzmann transport (80 atoms, 12 bands, 126 irreducible k-points): 3 s on 4 vCPUs (AMD EPYC).", "Together these used 4.7 vCPU-hours."]}}